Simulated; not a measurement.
{"formula": "CsLiSO4", "space_group": "Pnma", "property": "relaxed structure and ground state", "method": {"name": "BEEF-vdW", "program": "VASP 6.6.1", "in_general": "The crystal is relaxed with density functional theory in VASP, a plane-wave PAW code, using BEEF-vdW, a nonlocal van der Waals functional that was trained on molecules, solids and surfaces, with spin. DFT starts from a learned potential's guess (PET-MAD or PET-OMat) where that lies near the starting structure, and from the starting structure too where the guess goes far. A few collinear magnetic orders are tried wherever a moment survives, and the relaxation keeps the starting symmetry unless such an order lowers it. All this is at 0 K, for perfectly ordered crystals, without zero-point energy, spin–orbit coupling or a Hubbard U. VASP gives the energies, forces and stresses, and our own optimiser moves the atoms and the cell, with the stress corrected for the finite cutoff."}, "structure": {"cell": {"a": 8.986, "b": 5.555, "c": 9.728}, "sites": [["Cs", "4c", 0.0019, 0.25, 0.21], ["Li", "4c", 0.3245, 0.25, 0.9175], ["S", "4c", 0.2051, 0.25, 0.5828], ["O", "4c", 0.0402, 0.25, 0.5855], ["O", "4c", 0.2639, 0.25, 0.7258], ["O", "8d", 0.2391, 0.5314, 0.0094]], "relaxed_in": "BEEF-vdW", "starting_structure": "a measured one from the Crystallography Open Database", "before_relaxation": {"space_group": "Pnma", "cell": {"a": 8.82, "b": 5.456, "c": 9.456}, "sites": [["Cs", "4c", 0.0015, 0.25, 0.2157], ["Li", "4c", 0.331, 0.25, 0.916], ["S", "4c", 0.204, 0.25, 0.5831], ["O", "4c", 0.0412, 0.25, 0.594], ["O", "4c", 0.2632, 0.25, 0.726], ["O", "8d", 0.2391, 0.5325, 0.0101]]}}, "values": {"volume_Å3_per_atom": 17.34, "density_g_per_cm3": 3.23, "formation_energy_eV_per_atom": -1.921, "band_gap_eV": 5.24, "least_direct_gap_eV": 5.24, "magnetic_order": "none"}, "measured": ["Measured at an unlisted temperature: a = 8.820 Å, b = 5.456 Å and c = 9.456 Å (Doklady Akademii Nauk SSSR 247, 1384, 1979; COD 1530212). The relaxed volume is 6.7% larger. In the measured cell, the relaxed fractional coordinates put every atom within 0.09 Å of its measured place."], "notes_on_the_results": {"notes": ["Relaxed CsLiSO₄: space group Pnma, 28 atoms in the primitive cell, 17.34 Å³ per atom, 3.23 g/cm³", "Neighbours: Cs has 11 O at 3.27 to 3.72 Å [4 more O at 3.92 to 3.93 Å]. Li has 4 O (2 at 1.94 and 2 at 1.96 Å) [LiO₄ tetrahedron, angles 105 to 113°]. S has 4 O (1 at 1.48, 1 at 1.49 and 2 at 1.50 Å). O1 has 1 S at 1.48 Å, 1 Li at 1.94 Å and 3 Cs (2 at 3.44 and 1 at 3.67 Å). O2 has 1 S at 1.49 Å, 1 Li at 1.94 Å and 4 Cs (2 at 3.49 and 2 at 3.72 Å). O3 has 1 S at 1.50 Å, 1 Li at 1.96 Å and 2 Cs at 3.27 and 3.29 Å. The shortest Cs–Li distance is 3.77 Å and Cs–S 3.90 Å.", "DFT ends in this structure both from the starting structure and from a learned potential's guess.", "Formation energy: −1.921 eV per atom, from bcc Cs (space group Im-3m), bcc Li (space group Im-3m), orthorhombic S₈ (space group Fddd) and O₂ molecules.", "Magnetism: no moments survive from a start with parallel spins.", "Band gap (BEEF-vdW): 5.24 eV, direct, at Γ."]}, "run_times": {"this_calculation": ["The learned potential PET-MAD, first guess at the structure, which DFT may not use (28 atoms): 19 s on 4 vCPUs (Intel Xeon).", "VASP, BEEF-vdW single point, 3 runs (28 atoms): from 66 s (12 k-points, spin-polarised, light settings) to 4.7 min (54 k-points) on 32 vCPUs, summing to 7.2 min.", "The learned potential PET-OMat, finite-difference Hessian to precondition DFT's relaxation, 2 runs (28 atoms): 12 s each on 4 vCPUs (AMD EPYC).", "VASP, BEEF-vdW relaxation, 2 runs (28 atoms, 12 k-points, 5 steps): 2.4 to 3.2 min each on 32 vCPUs.", "VASP, BEEF-vdW single point with band energies (28 atoms, 24 k-points, bands at 61 k-points): 7.1 min on 32 vCPUs (AMD EPYC).", "Together these used 11 vCPU-hours."]}}